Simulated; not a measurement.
{"subject": "Diffusion of one Hf adatom on monolayer WS₂", "series": ["Adatoms on monolayer WS₂, in which the adatom changes", "Hf adatoms on free-standing monolayers, in which the monolayer changes"], "substrate": "The cell has W₁₆S₃₂ and one adatom, in 12.68 × 12.68 Å at 60°, and is 18.6 Å high. The sheet is free-standing, with no atom held, and its unstrained r²SCAN+rVV10 lattice constant is 3.170 Å. The clean slab was relaxed in each semilocal method, also from one random shake, which found nothing lower by over 0.02 eV.", "method": {"r²SCAN+rVV10": "Plane-wave PAW in the DFT code, with a cutoff of 450 eV (the middle of a smooth one), 2 × 2 k-points centred on Γ, Gaussian smearing of 0.01 eV extrapolated to zero, and a dipole correction. Spin is collinear, with a free moment. Each site and saddle is converged to 0.03 eV/Å on DFT's own forces, and each saddle's DFT curvature along its path is negative or nearly zero, unless a doubt says otherwise. Forces had an SCF tolerance of 1e-6 eV an atom, which is looser than the default. Each energy had the default, and the program's search for lower electronic states.", "rev-vdW-DF2": "Converged in the same way at its own lattice constant (+0.1%), with a cutoff of 420 eV. r²SCAN+rVV10's points didn't give its barriers, so it had a search of its own, from those paths.", "PBEsol": "Converged in the same way at its own lattice constant (-0.8%), with a cutoff of 420 eV. Its points began at r²SCAN+rVV10's, and it had no search of its own for other sites or paths.", "HSE06+D3(BJ)": "Single points on r²SCAN+rVV10's structures, at 420 eV, with the search for lower electronic states. D3 has its published weights, under which its coefficients can jump along a path, so the barriers are HSE06's without it. Only each route's highest saddle was repeated.", "search": "The learned potential PET-MAD-S v1.6.0, corrected to this case's 47 r²SCAN+rVV10 points, proposed the structures. From 6 unlike places it found 2 sites and traced 2 paths between sites. Exchange with the surface's atoms isn't covered. Every energy here is DFT's, but which sites a saddle joins, and the stability of each point in other directions, rest on that corrected potential.", "left_out": "The energies have no zero-point or thermal part, and no spin–orbit coupling. The cell is neutral, and the surface has no defects but those named."}, "known_errors": ["Against 87 measured barriers on flat faces, mostly of metals, r²SCAN+rVV10's median error is 26% (0.08 eV), more often too high than too low, which misses our mark of 20%. Between cases that share an adatom or a substrate and differ by over 0.1 eV, it has the right order in 169 of 186 pairs, with a mean error of 47% of the mean difference. The measurements have errors too, and those of different laboratories sometimes differ severalfold. Only 9 of them aren't on metals (Ge(001), Si(001), TiO2(110), graphene), and there the median error is 31% (0.09 eV), or 26% in PBEsol.", "Against 26 measured adsorption energies of metal atoms, nearly all on metals, r²SCAN+rVV10's median error is 26% (0.53 eV; always guessing the measured median gives 15%), and it binds too strongly in 21. That misses our mark of 10%.", "A harder search from other starts, begun on another potential, was made for 10 random cases of this sort. It changed 1 of 8 barriers by over 0.03 eV (+0.03 eV), and 1 more had a value in only one of the searches. Rearranged structures are only met by chance, and it met one over 0.1 eV below the usual search's lowest in none of those cases. In one its lowest site was 0.4 eV (15%) higher.", "In 5 random cases on sheets, a wider cell changed barriers by a mean of 0.01 eV (2% of their mean size) and at most 0.02 eV, and adsorption energies by a mean of 0.03 eV (1% of their mean size) and at most 0.08 eV. In 1 case the larger cell gave no barrier."], "meanings": "An adsorption energy is from the clean slab and the free atom, and is negative where the atom binds. A barrier for hopping is the highest saddle on the lowest route that was found from the adatom's lowest site to a copy of it, less that site's energy. A structure counts as rearranged, and not as a site, if an atom of the slab has left its place, or if the adatom lies over 2 Å below where it would touch the slab from above (by covalent radii).", "doubts": ["Some of these results are doubtful; see the notes after them."], "energies_eV": {"barrier for hopping, in the easiest direction": {"r²SCAN+rVV10": 0.689, "HSE06": 0.765}, "adsorption energy": {"r²SCAN+rVV10": -2.166, "rev-vdW-DF2": -2.043, "HSE06+D3(BJ)": -2.08}, "adsorption energy in the rearranged structure": {"r²SCAN+rVV10": -4.228}}, "not_found": ["rev-vdW-DF2 has no barrier for hopping in the easiest direction, as the paths that were tried lead down into a rearranged structure."], "agreement_between_methods": ["The barrier for hopping spans 0.116 eV among these 3 methods, or 17% of their mean size.", "The adsorption energy spans 0.423 eV among these 4 methods, or 19% of their mean size.", "They agree on the sign of each energy that more than one of them gives."], "rates_per_second": {"about": "At 25, 100, 250 and 400 °C, for crossing one copy of that saddle from the site that its barrier counts from, by transition-state theory with no tunnelling or recrossing. Every method takes r²SCAN+rVV10's prefactors, which treat the adatom alone, on a held slab, as a quantum harmonic oscillator. The prefactors haven't been checked against measurements, and an error of 0.1 eV in a barrier changes a rate 49-fold at 25 °C and 5.6-fold at 400 °C.", "hopping, in the easiest direction": {"prefactor": "2.6e12, 2.6e12, 2.6e12, 2.6e12 (from vibrations of 2.5, 2.8 and 4.0 THz at the site, and 3.2 and 3.3 THz across the saddle)", "r²SCAN+rVV10": "5.9e0, 1.3e3, 6.0e5, 1.8e7", "PBEsol": "2.8e1, 4.5e3, 1.5e6, 3.6e7", "HSE06": "3.1e-1, 1.2e2, 1.1e5, 4.9e6", "fastest_over_slowest": "91, 37, 13, 7.4"}}, "routes_in_r²SCAN+rVV10": {"barrier for hopping, in the easiest direction": "Routes of this height span the whole plane. On the corrected potential one of them has 2 moves, of 1.8 and 1.9 Å, and advances by (-3.2, 0.0) Å."}, "sites_and_saddles_in_r²SCAN+rVV10": {"lowest site": {"place": "the site above W", "nearest_neighbours_A": "2 S at 2.44, 1 S at 2.51, 1 W at 3.21", "height_over_the_clean_slab's_outermost_atom_A": 1.65, "most_displaced_atom_of_the_slab": "S, by 0.10 Å", "adatom's_Bader_charge_e": 1.08, "adatom's_Hirshfeld_moment_muB": 2.05, "cell's_moment_muB": 4.0, "highest_filled_and_lowest_empty_level_at_the_sampled_k_points_from_the_vacuum_eV": {"r²SCAN+rVV10": [-3.95, -3.67], "HSE06+D3(BJ)": [-3.98, -3.35]}, "atoms_around_the_adatom_A": "Hf 0.00 0.00 0.00; S -1.56 1.00 -1.58; S 0.09 -1.85 -1.59; S 1.66 0.95 -1.62; W 0.04 0.02 -3.21; S -3.10 -1.79 -1.64; S 0.07 3.71 -1.65; S 3.25 -1.81 -1.65"}, "saddle of the hop": {"energy_over_the_lowest_site_eV": 0.689, "place": "0.4 Å from a hexagon's centre", "nearest_neighbours_A": "2 S at 2.39, 1 S at 2.68, 1 W at 3.44", "height_over_the_clean_slab's_outermost_atom_A": 1.61, "most_displaced_atom_of_the_slab": "S, by 0.14 Å", "adatom's_Bader_charge_e": 1.09, "adatom's_Hirshfeld_moment_muB": 2.05, "cell's_moment_muB": 4.0, "highest_filled_and_lowest_empty_level_at_the_sampled_k_points_from_the_vacuum_eV": {"r²SCAN+rVV10": [-4.14, -3.72], "HSE06+D3(BJ)": [-4.21, -3.44]}, "adatom's_rough_share_of_the_motion_along_the_path": 0.73, "atoms_around_the_adatom_A": "Hf 0.00 0.00 0.00; S 0.39 1.75 -1.57; S -1.32 -1.22 -1.57; S 1.91 -1.11 -1.52; W -1.23 0.71 -3.14; S -2.83 1.64 -1.59; W 0.32 -2.05 -3.16; W 1.93 0.75 -3.16"}, "other site 1": {"energy_over_the_lowest_site_eV": 0.284, "place": "a hexagon's centre", "nearest_neighbours_A": "1 S at 2.27, 2 S at 2.28, 3 W at 3.26", "height_over_the_clean_slab's_outermost_atom_A": 1.19, "most_displaced_atom_of_the_slab": "S, by 0.27 Å", "adatom's_Bader_charge_e": 1.61, "adatom's_Hirshfeld_moment_muB": 0.0, "highest_filled_and_lowest_empty_level_at_the_sampled_k_points_from_the_vacuum_eV": {"r²SCAN+rVV10": [-3.98, -3.41]}, "atoms_around_the_adatom_A": "Hf 0.00 0.00 0.00; S 1.76 -1.02 -1.01; S -1.76 -1.02 -1.02; S 0.00 2.04 -1.02; W 0.00 -1.78 -2.73; W 1.54 0.89 -2.73; W -1.54 0.89 -2.73; S 0.00 -3.66 -1.21; S 3.17 1.83 -1.21; S -3.17 1.83 -1.21"}, "rearranged structure": {"energy_over_the_lowest_site_eV": -2.062, "nearest_neighbours_A": "1 S at 2.23, 2 S at 2.59, 2 W at 2.85", "height_over_the_clean_slab's_outermost_atom_A": 0.64, "most_displaced_atom_of_the_slab": "S, by 2.39 Å, with its neighbours 1 Hf at 2.23 Å", "adatom's_Bader_charge_e": 1.76, "adatom's_Hirshfeld_moment_muB": 0.0, "highest_filled_and_lowest_empty_level_at_the_sampled_k_points_from_the_vacuum_eV": {"r²SCAN+rVV10": [-5.69, -5.02]}, "atoms_around_the_adatom_A": "Hf 0.00 0.00 0.00; S 1.30 -0.75 1.65; S -2.46 -0.41 -0.68; S -0.87 2.34 -0.68; W -0.88 -1.37 -2.33; W 0.74 1.45 -2.33; S -0.87 -3.12 -0.70; S 2.27 2.32 -0.70; W 2.17 -1.25 -2.24; W -2.48 1.43 -2.26; S 2.22 -3.09 -0.69; S 3.79 -0.38 -0.69; S 0.67 -0.38 -3.87"}}, "in_the_other_searches": {"rev-vdW-DF2": {"lowest site": {"nearest_neighbours_A": "1 S at 2.31, 2 S at 2.42, 1 W at 2.75", "size_of_the_adatom's_moment_muB": 0.0}}}, "clean_surface": {"band_edges_on_a_Γ_centred_3x3_mesh_from_the_vacuum_eV": {"r²SCAN+rVV10": [-5.95, -3.98], "HSE06+D3(BJ)": [-6.12, -3.79]}, "the_same_at_the_k_points_of_the_adatom's_runs,_which_can_miss_the_edges": {"r²SCAN+rVV10": [-5.98, -3.7], "HSE06+D3(BJ)": [-6.19, -3.47]}}, "free_atom": {"moment_muB": {"r²SCAN+rVV10": 2.0, "rev-vdW-DF2": 2.0, "PBEsol": 2.0, "HSE06+D3(BJ)": 2.0}}, "notes_on_the_results": {"doubts": ["The search met a structure in which the atom has gone beneath the surface, or displaced or reacted with its atoms, and which is 2.06 eV lower in r²SCAN+rVV10 and 1.99 eV lower in rev-vdW-DF2. So any barriers are those of a metastable adatom, and the barrier to that structure, which wasn't calculated, may be lower.", "For the rearranged structure, the program warned in rev-vdW-DF2 of cancelled moments.", "In PBEsol the spin differs between a site and its saddle. The barrier assumes that it changes freely, and a crossing of the two states elsewhere on the path could lie higher.", "The methods give the adatom unlike spins at its lowest site, with 2.0 μB in r²SCAN+rVV10, 0.0 μB in rev-vdW-DF2, 1.9 μB in PBEsol and 2.1 μB in HSE06+D3(BJ)."]}, "run_times": ["r²SCAN+rVV10 scan of a sheet's lattice constant in the DFT code (3 atoms): 13 s on 8 vCPUs (AMD EPYC).", "r²SCAN+rVV10 relaxation of a clean slab (48 atoms): 66 s on 16 vCPUs (AMD EPYC).", "search for sites and paths on the learned potential PET-MAD-S v1.6.0 (49 atoms): 388 s on 8 vCPUs (AMD EPYC).", "r²SCAN+rVV10 single points that steer the search in the DFT code, 6 runs (49 atoms): 16 to 28 s each on one H100.", "search for sites and paths on the learned potential PET-MAD-S v1.6.0, corrected to the DFT points so far, 9 runs (49 atoms): 115 to 2,121 s each on 8 vCPUs (AMD EPYC, Intel Xeon).", "r²SCAN+rVV10 points that settle a minimum, and its search for lower states, in the DFT code, 3 runs (49 atoms): 37 to 92 s each on one H100.", "r²SCAN+rVV10 points that settle a saddle, and its search for lower states, in the DFT code, 2 runs (49 atoms): 55 to 101 s each on one H100.", "r²SCAN+rVV10 single point of a clean slab, with the search for lower states, in the DFT code (48 atoms): 67 s on 16 vCPUs (AMD EPYC).", "r²SCAN+rVV10 states of a free atom in the DFT code (1 atoms): 61 s on 8 vCPUs (AMD EPYC).", "r²SCAN+rVV10 single point of a clean slab, for its band edges, in the DFT code (48 atoms): 16 s on 32 vCPUs (Intel Xeon).", "r²SCAN+rVV10 single points for the adatom's vibrations in the DFT code, 2 runs (49 atoms): 20 to 23 s each on one H100.", "rev-vdW-DF2 scan of a sheet's lattice constant in the DFT code (3 atoms): 23 s on 8 vCPUs (AMD EPYC).", "rev-vdW-DF2 relaxation of a clean slab, 2 runs (48 atoms): 11 to 73 s each on 16 vCPUs (AMD EPYC, Intel Xeon 6975P-C).", "rev-vdW-DF2 single point of a clean slab, with the search for lower states, in the DFT code (48 atoms): 62 s on 16 vCPUs (Intel Xeon).", "rev-vdW-DF2 states of a free atom in the DFT code (1 atoms): 70 s on 8 vCPUs (Intel Xeon).", "rev-vdW-DF2 points that settle a minimum, and its search for lower states, in the DFT code, 6 runs (49 atoms): 33 to 71 s each on one H100.", "rev-vdW-DF2 points that settle a saddle, and its search for lower states, in the DFT code, 4 runs (49 atoms): 45 to 133 s each on one H100.", "rev-vdW-DF2 single points that steer the search in the DFT code, 4 runs (49 atoms): 12 to 32 s each on one H100.", "PBEsol scan of a sheet's lattice constant in the DFT code (3 atoms): 12 s on 8 vCPUs (AMD EPYC).", "PBEsol relaxation of a clean slab, 2 runs (48 atoms): 9 to 92 s each on 16 vCPUs (AMD EPYC, Intel Xeon).", "PBEsol single point of a clean slab, with the search for lower states, in the DFT code (48 atoms): 34 s on 16 vCPUs (AMD EPYC).", "PBEsol states of a free atom in the DFT code (1 atoms): 22 s on 8 vCPUs (AMD EPYC).", "PBEsol points that settle a minimum, and its search for lower states, in the DFT code, 2 runs (49 atoms): 30 to 47 s each on one H100.", "PBEsol points that settle a saddle, and its search for lower states, in the DFT code (49 atoms): 79 s on one H100.", "HSE06+D3(BJ) single point of a clean slab, with the search for lower states, in the DFT code (48 atoms): 701 s on 32 vCPUs (AMD EPYC 9755).", "HSE06+D3(BJ) states of a free atom in the DFT code (1 atoms): 47 s on 8 vCPUs (AMD EPYC 9755).", "HSE06+D3(BJ) single point of a clean slab, for its band edges, in the DFT code (48 atoms): 32 s on 32 vCPUs (Intel Xeon).", "HSE06+D3(BJ) single points, with the search for lower states, in the DFT code (49 atoms): 153 s on one H100."]}